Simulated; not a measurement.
{"formula": "SrO", "space_group": "Fm-3m", "property": "pair of antisites", "of": {"defect": "O and Sr on each other's sites", "ends_as": "another defect, in which an exchanged atom lies far from the site that it was given", "charge": 0}, "method": {"name": "r²SCAN supercell, relaxed in a fixed cell", "program": "dft", "known_error": "It wasn't checked against measurement; in seven tests a larger cell changed it by up to 0.34 eV, and may change it by more where the two atoms aren't neighbours or leave their sites."}, "notes": ["Two nearby atoms of unlike elements, from among O and Sr, were exchanged in a supercell of 64 atoms that repeats every 10.3 Å, and all atoms were relaxed in the fixed cell.", "Only the neutral defect was calculated, though in a crystal with a gap a charged one may cost less.", "The remaining notes are on the crystal's structure and ground state.", "The gap in r²SCAN is typically 20 to 30% too narrow, by our tests."], "caution": "The crystal's structure or ground state is in some doubt; see the notes after the results.", "structure": {"cell": {"a": 5.16}, "sites": [["Sr", "4a", 0, 0, 0], ["O", "4b", 0.5, 0.5, 0.5]], "relaxed_in": "r²SCAN", "starting_structure": "a measured one from the Crystallography Open Database"}, "values": {"energy_to_exchange_two_nearby_atoms_eV": 15.06}, "ground_state": {"method": "r²SCAN", "program": "dft", "energy_above_hull_meV_per_atom": 0, "magnetic_order": "none"}, "notes_on_the_results": {"notes": ["The cheapest pair that stays exchanged is O–Sr (4.47 Å), whose exchange takes 15.06 eV.", "The exchanged Sr ends 1.7 Å and the exchanged O ends 1.8 Å from the site that it was given, so the energy is that of what the swap turns into, and not of a plain pair of antisites. The distances that shorten by 0.4 Å or more, to under 3.6 Å, are 1 Sr–Sr from 4.47 to 3.01 Å, 9 Sr–Sr from 3.65 to 3.17 Å, 6 O–Sr from 3.65 to 2.26 Å, 3 O–Sr from 4.47 to 2.79 Å, 1 O–O from 4.47 to 2.85 Å and 9 O–O from 3.65 to 3.14 Å. Besides, 4 Sr and 4 O move by 0.8 to 1.8 Å.", "The crystal's gap in r²SCAN is 3.80 eV, and the swap leaves 4.0 electrons in it, about 0.4 eV above the valence band, and 6.0 electrons in it, about 1.5 eV above the valence band, and 2.0 empty states in it, about 2.0 eV above the valence band. Further filled levels lie up to about 0.2 eV above the valence band.", "A learned potential (PET-OMat) gave DFT its first guess. It also pushed the atoms around this pair to look for other minima, and the lowest that it reached in that way went back in DFT. O–Sr (2.58 Å) doesn't count, since on relaxing one of the two atoms goes back to its own site. The relaxation kept any symmetry that the pair has, which may be all that stops its atoms from going back.", "The remaining notes are on the crystal's structure and ground state.", "Learned potentials relaxed some other structures of this formula and put them higher, and DFT didn't calculate them, so one may still be lower."]}, "run_times": {"this_property": ["The learned potential PET-OMat, relaxations of a supercell with an antisite pair, 2 runs (64 atoms, 1 defect position): 27 to 64 s each on 16 vCPUs (AMD EPYC).", "r²SCAN relaxation in a fixed cell, 4 runs (64 atoms, 2×2×2 k-mesh): from 52 s (4 steps) to 9.3 min (28 steps) on 16 vCPUs (AMD EPYC), summing to 15 min.", "r²SCAN single point, 7 runs (64 atoms): from 37 s to 2.9 min (both of those: 2×2×2 k-mesh, spin-polarised) on 16 vCPUs, summing to 10 min.", "r²SCAN single point, 2 runs (2 atoms): 1 s (864 k-points) and 1 s (256 k-points) on 4 vCPUs (AMD EPYC).", "Together these used 7.0 vCPU-hours.", "Its runs, timed or not, include those on the perfect crystal."]}}